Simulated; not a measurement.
{"formula": "K2SnTa6Br18", "space_group": "R-3", "property": "Mössbauer parameters", "of": {"nucleus": "119Sn"}, "method": {"name": "r²SCAN+rVV10", "program": "dft", "known_error": "In our tests its isomer shifts missed 27 measured ones by 0.12 mm/s on average, and its splittings were typically a quarter off, and too large for tin(II)."}, "notes": ["The parameters are for atoms at rest. Velocities are for the γ ray of 23.87 keV. The splitting has the sign of eQVzz, for the excited level's tabulated quadrupole moment Q of −132 mb (Stone, IAEA, INDC(NDS)-0833, 2021).", "The isomer shift is against CaSnO₃ or SnO₂, from the density at the nucleus by a straight line that is fitted to the measured shifts of 27 sites. How well it ranks similar crystals hasn't been tested.", "Spin–orbit coupling is left out, which can move the gradients at and beside Sn and Ta. In our tests it moved some heavy elements' by next to nothing, and Bi's in Bi₂Se₃ by over half.", "The remaining notes are on the crystal's structure and ground state.", "The gap of a halide in r²SCAN+rVV10 is typically 25 to 35% too narrow, by our tests."], "structure": {"cell": {"a": 9.733, "c": 26.965}, "sites": [["K", "6c", 0, 0, 0.2787], ["Sn", "3a", 0, 0, 0], ["Ta", "18f", 0.0296, 0.1851, 0.5438], ["Br", "18f", 0.0366, 0.2295, 0.39], ["Br", "18f", 0.044, 0.272, 0.9375], ["Br", "18f", 0.0648, 0.2434, 0.1663]], "relaxed_in": "r²SCAN+rVV10", "starting_structure": "a calculated one from the Open Quantum Materials Database"}, "values": {"sites": {"Sn": {"isomer_shift_mm_per_s": 4.2, "quadrupole_splitting_mm_per_s": -0.02, "Vzz_1e21_V_per_m2": 0.21, "asymmetry": 0, "Vzz_axis": "along c"}}}, "ground_state": {"method": "r²SCAN+rVV10", "program": "dft", "energy_above_hull_meV_per_atom": 0, "magnetic_order": "none"}, "notes_on_the_results": {"notes": ["By Löwdin's projections, Sn's valence shell holds 1.96 s and 1.43 p electrons, of which the p orbital along the axis of Vzz holds 0.48 electrons, and the two across it 0.48 each on average. These counts move charge from anions to cations, so they compare only between sites with like neighbours, and to about 0.03 electron. In our tests an imbalance of under 0.2 electron followed the gradient poorly. In a few test crystals an s electron was worth about +3.6 mm/s of shift, and a p electron −0.4."]}, "run_times": {"this_property": ["r²SCAN+rVV10 single point with electric field gradients (27 atoms, 4×4×4 k-mesh): 17 s on 16 vCPUs (Intel Xeon).", "r²SCAN+rVV10 single point (27 atoms, 4×4×4 k-mesh): 34 s on 16 vCPUs (Intel Xeon).", "Together these used 14 vCPU-minutes."]}}